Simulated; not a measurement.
{"formula": "Na2Ta2SeS3", "space_group": "P3m1", "property": "relaxed structure and formation energy", "method": {"name": "r²SCAN", "program": "dft", "known_error": "On compounds other than oxides and halides in our tests, it missed measured formation enthalpies by 0.06 eV per atom and volumes by 1.6% on average. Its competing phases and elements may have used any of our builds. Put on one zero, their energies agreed within 0.13 meV per atom in nine of ten, but about one magnetic run in fifty ended in another state."}, "notes": ["A learned potential took the relaxation's first steps, and DFT finished it. No distortion of lower symmetry was looked for, except any that an order of spins or orbitals brings, so the crystal may be unstable against one.", "The values with spin–orbit coupling rest on a further run, with no atom moved. All the others leave it out.", "The hull is built from a list of measured and predicted phases of these elements, in the same method. Most of those were relaxed by a learned potential and then loosely by DFT, which in a few left the potential's cell as it was.", "In our tests the cohesive energies of 22 transition metals missed by 0.4 eV per atom on average, and a compound carries its elements' errors in proportion.", "A label such as Na1 counts that element's sites, in the structure's order.", "The formation energy is relative to bcc Na, bcc Ta, trigonal Se and orthorhombic S₈.", "Our list of phases has no other structure of this formula, so none was compared."], "structure": {"cell": {"a": 3.426, "c": 14.375}, "sites": [["Na", "1a", 0, 0, 0], ["Na", "1a", 0, 0, 0.4909], ["Ta", "1a", 0, 0, 0.2446], ["Ta", "1a", 0, 0, 0.735], ["Se", "1b", "1/3", "2/3", 0.8521], ["S", "1b", "1/3", "2/3", 0.6283], ["S", "1c", "2/3", "1/3", 0.1372], ["S", "1c", "2/3", "1/3", 0.3519]], "relaxed_in": "r²SCAN", "before_relaxation": {"source": "a calculated one from the Open Quantum Materials Database", "space_group": "P3m1", "cell": {"a": 3.429, "c": 14.479}, "sites": [["Na", "1a", 0, 0, 0], ["Na", "1a", 0, 0, 0.4905], ["Ta", "1a", 0, 0, 0.2425], ["Ta", "1a", 0, 0, 0.7354], ["Se", "1b", "1/3", "2/3", 0.8527], ["S", "1b", "1/3", "2/3", 0.6289], ["S", "1c", "2/3", "1/3", 0.1354], ["S", "1c", "2/3", "1/3", 0.3496]]}}, "values": {"formation_energy_eV_per_atom": -1.296, "energy_above_hull_meV_per_atom": 7, "cohesive_energy_eV_per_atom": 4.98, "band_gap_eV": 0.73, "gap_is_direct": false, "least_direct_gap_eV": 1.34, "density_g_per_cm3": 6.63, "volume_Å3_per_atom": 18.26, "magnetic_order": "none", "formation_energy_with_spin_orbit_eV_per_atom": -1.29, "band_gap_with_spin_orbit_eV": 0.71, "least_direct_gap_with_spin_orbit_eV": 1.15, "dimensions_of_bonding": 3, "is_polar": true, "nearest_neighbours_Å": {"Ta–S": 2.5, "Ta–Se": 2.6, "Na–S": 2.79}, "neighbours": {"Na1": "3 S at 2.79 Å and 3 Se at 2.90 Å", "Na2": "6 S (3 at 2.79 and 3 at 2.81 Å) [NaS₆ octahedron, angles 75 to 105°]", "Ta1": "6 S at 2.51 Å and 6 Ta at 3.43 Å [TaS₆ trigonal prism]", "Ta2": "3 S at 2.50 Å, 3 Se at 2.60 Å and 6 Ta at 3.43 Å [TaS₃Se₃ trigonal prism]", "Se": "3 Ta at 2.60 Å and 3 Na at 2.90 Å", "S1, S2 and S3": "3 Ta at 2.50 to 2.51 Å and 3 Na at 2.79 to 2.81 Å"}, "shortest_distances_of_other_pairs_Å": {"Na–Na": 3.43, "Na–Ta": 3.51}, "lowest_mixture_of_other_formulas": [{"formula": "NaTaS2", "space_group": "P6_3/mmc", "share_of_atoms": 0.75, "formation_energy_eV_per_atom": -1.371, "structure_is_by_analogy": true}, {"formula": "NaTaSe2", "space_group": "P6_3/mmc", "share_of_atoms": 0.25, "formation_energy_eV_per_atom": -1.098, "structure_is_by_analogy": true}], "energy_above_that_mixture_meV_per_atom": 7}, "notes_on_the_results": {"notes": ["Through its 3 Se and 3 S, Na1 shares faces with 2 Ta, edges with 6 Na, and corners with 12 Ta. Through its 6 S, Na2 shares faces with 2 Ta, edges with 6 Na, and corners with 12 Ta. Through its 6 S, Ta1 shares faces with 2 Na, edges with 6 Ta, and corners with 12 Na. Through its 3 Se and 3 S, Ta2 shares faces with 2 Na, edges with 6 Ta, and corners with 12 Na.", "No moments survive from a start with parallel spins.", "The band gap is indirect, from Γ to a point near k = (0.15, 0.15, 0). The least direct gap lies at H. Here k is in the reciprocal axes of the conventional cell.", "At its size, the gap in r²SCAN is typically 20 to 40% too narrow, by our tests, and can be under half the real one."]}, "run_times": {"relaxation_and_ground_state": ["The learned potential PET-MAD, first guess at the structure, which DFT may not use (8 atoms): 13 s on 4 vCPUs (Intel Xeon).", "r²SCAN single point, 3 runs (8 atoms): from 8 s (144 k-points) to 17 s (288 k-points) on 4 vCPUs (Intel Xeon), summing to 42 s.", "r²SCAN relaxation (8 atoms, 162 k-points, 5 steps): 21 s on 4 vCPUs (Intel Xeon).", "r²SCAN single point with band energies, 3 runs (8 atoms, 225 k-points): from 13 s (bands at 21 k-points) to 37 s (bands at 116 k-points) on 4 vCPUs (Intel Xeon), summing to 66 s.", "r²SCAN+SOC single point with band energies (8 atoms, 144 k-points, bands at 11 k-points): 5 s on 16 vCPUs (AMD EPYC).", "Together these used 11 vCPU-minutes."]}}